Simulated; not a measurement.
{"formula": "Ba3Sr3Sb2P4", "space_group": "P-62m", "property": "spin–orbit splittings at the band edges", "method": {"name": "r²SCAN with spin–orbit coupling", "program": "dft", "known_error": "In our tests on 11 semiconductors with no atom heavier than tellurium, r²SCAN's split-off energies were typically 5% under the measured ones (in Carrier and Wei, arXiv:cond-mat/0403409), while its gaps are usually too narrow, and its spin splittings have had only one test against measurement (Sakano et al., arXiv:1205.3005)."}, "notes": ["The bands, and so the gap, were made self-consistent with spin–orbit coupling, with no atom moved.", "The remaining notes are on the crystal's structure and ground state.", "Without spin–orbit coupling, a narrow gap in r²SCAN+rVV10 of a compound of Sb, Te, Hg or Tl can be too wide as well as too narrow.", "With spin–orbit coupling a gap in r²SCAN+rVV10 is usually too narrow, so it needn't be nearer the real one than the gap without."], "structure": {"cell": {"a": 8.475, "c": 6.476}, "sites": [["Ba", "3f", 0.3776, 0, 0], ["Sr", "3g", 0.6697, 0, 0.5], ["Sb", "2e", 0, 0, 0.2197], ["P", "4h", "1/3", "2/3", 0.3216]], "relaxed_in": "r²SCAN+rVV10", "starting_structure": "a calculated one from the Open Quantum Materials Database"}, "values": {"r²SCAN_gap_without_the_coupling_eV": 0.63, "r²SCAN_gap_with_the_coupling_eV": 0.52, "valence_top_at": "Γ", "conduction_bottom_at": "A", "valence_spin_splitting_meV": 0, "valence_spin_splitting_coefficient_α_eV_Å": "under 0.05", "conduction_spin_splitting_meV": 0, "conduction_spin_splitting_coefficient_α_eV_Å": "under 0.05"}, "ground_state": {"method": "r²SCAN+rVV10", "program": "dft", "energy_above_hull_meV_per_atom": 35, "magnetic_order": "none"}, "notes_on_the_results": {"notes": ["Without the coupling, neither edge is a threefold level that lies clear of the other bands, so no split-off energy is given.", "Spins at the valence edge: the band's two branches lie within 1 meV of each other. Near Γ they have no splitting that is linear in k, or one with a coefficient under 0.05 eV Å.", "Spins at the conduction edge: the band's two branches lie within 1 meV of each other. Near A they have no splitting that is linear in k, or one with a coefficient under 0.05 eV Å."]}, "run_times": {"this_property": ["r²SCAN single point, 2 runs (12 atoms): 11 s (36 k-points) and 18 s (150 k-points) on 4 vCPUs (AMD EPYC).", "r²SCAN single point with band energies (12 atoms, 80 k-points, bands at 64 k-points): 13 s on 16 vCPUs (AMD EPYC).", "r²SCAN single point with band energies, 2 runs (12 atoms, 80 k-points): 17 s (bands at 6 k-points) and 26 s (bands at 21 k-points) on 4 vCPUs (AMD EPYC).", "r²SCAN+SOC single point with band energies (12 atoms, 80 k-points, with a search for the band edges over many further k-points): 46 s on 16 vCPUs (AMD EPYC).", "Together these used 21 vCPU-minutes."]}}